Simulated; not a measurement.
{"formula": "Li3Pm2TbSe6", "space_group": "C2/m", "property": "band gap", "method": {"name": "HSE06, without phonons or spin–orbit coupling", "program": "our DFT code", "known_error": "In our tests on six semiconductors with 4f electrons in the core, HSE06's gap was narrower than the measured one, mostly an edge of absorption, by 0.35 eV on average and by up to 0.6."}, "notes": ["Real 4f levels can lie within the gap, and absorb light below it.", "Coordinates of k are in the reciprocal axes of the conventional cell.", "The remaining notes are on the crystal's structure and ground state.", "Pm and Tb are calculated as trivalent, with their 4f electrons held in the core, so those moments and levels are left out. Their PAW files are pslibrary's, regenerated with an added f projector that was set by agreement with VASP."], "values": {"band_gap_eV": 2.2, "gap_type": "indirect", "valence_top_at": "Γ", "conduction_bottom_at": "zone-boundary point k = (0, 1, 0)", "least_direct_gap_eV": 2.76, "least_direct_gap_at": "zone-boundary point k = (0.5, 0.5, −0.5)"}, "structure": {"cell": {"a": 7.168, "b": 12.416, "c": 6.939, "beta": 110.1}, "sites": [["Li", "2a", 0, 0, 0], ["Li", "4g", 0, 0.336, 0], ["Pm", "4h", 0, 0.1669, 0.5], ["Tb", "2d", 0, 0.5, 0.5], ["Se", "4i", 0.257, 0, 0.7543], ["Se", "8j", 0.2489, 0.3362, 0.7555]], "relaxed_in": "r²SCAN", "starting_structure": "a calculated one from the Alexandria database"}, "ground_state": {"method": "r²SCAN", "program": "our DFT code", "energy_above_hull_meV_per_atom": 1, "band_gap_eV": 1.81, "magnetic_order_without_4f_moments": "none"}, "run_times": {"this_property": ["Our DFT code, HSE06 single point with band energies (12 atoms, 36 k-points, bands at 3 k-points): 2.3 min on 16 vCPUs (Intel Xeon)."]}}